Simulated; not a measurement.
{"formula": "Zr9Co7In14", "space_group": "Fm-3m", "property": "surface energy and work function", "of": {"face": "(1 1 1)", "terminations": ["ZrIn6, with Zr at 1.05 Å beneath it as cut", "Zr, with In at 0.87 Å beneath it as cut"]}, "method": {"name": "r²SCAN on a slab", "program": "dft"}, "notes": ["The cut breaks 22.3 Zr–In (2.97 to 3.27 Å), 15.7 In–In (3.21 to 3.64 Å) and 7.9 Co–In (2.67 Å) bonds per nm², for the two new faces together.", "The slab's two sides differ, so its energy and stress are their means, and any pair of numbers is in the order of the terminations.", "The slab is bare and stoichiometric. A learned potential (PET-OMat) chose its cut and starting positions, from which r²SCAN relaxed it, with its middle held.", "The remaining notes are on the crystal's structure and ground state.", "r²SCAN puts the magnetic metals Cr, Fe and Co too low in energy beside many of their compounds, so one that has been made can seem unstable, most of all where that element is among its competing phases.", "r²SCAN can give a metal moments that are too large, or that the real one lacks, and can choose the wrong order."], "caution": "Some of these results are doubtful; see the notes after them.", "values": {"mean_surface_energy_J_per_m2": null, "work_function_eV": null}, "structure": {"cell": {"a": 13.278}, "sites": [["Zr", "4a", 0, 0, 0], ["Zr", "32f", 0.3789, 0.3789, 0.3789], ["Co", "4b", 0.5, 0.5, 0.5], ["Co", "24e", 0.2776, 0, 0], ["In", "8c", 0.25, 0.25, 0.25], ["In", "48h", 0, 0.1707, 0.1707]], "relaxed_in": "r²SCAN", "starting_structure": "a calculated one from the Materials Project", "slab": {"atoms": 60, "thickness_A": 15.3, "surface_cell": {"a": 9.39, "b": 9.39, "gamma": 120.0}}}, "ground_state": {"method": "r²SCAN", "program": "dft", "energy_above_hull_meV_per_atom": 17, "magnetic_order": "ferromagnetic"}, "notes_on_the_results": {"notes": ["The slab, or the cell that it's set against, may not have kept the crystal's state of spins and orbitals. So its figures are unreliable, and none is given as a value."], "on_the_method": {"known_error": "None applies, since it gives no value."}}, "run_times": {"this_property": ["The learned potential PET-OMat, first guess at the structure, which DFT may not use (30 atoms): 10 s on 4 vCPUs (AMD EPYC).", "The learned potential PET-OMat, screening and relaxations of candidate slabs, 3 runs (at most 96 atoms): from 44 s (1 face) to 2.2 min (4 faces) on 16 vCPUs, summing to 4.0 min.", "r²SCAN relaxation in a fixed cell, 4 runs (spin-polarised, cell with vacuum): from 2.4 min (60 atoms, 16 k-points, 6 steps) to 4.8 min (60 atoms, 16 k-points, 10 steps) on 16 vCPUs, summing to 16 min.", "r²SCAN single point, 5 runs (spin-polarised): from 2.8 min (30 atoms, 324 k-points) to 6.3 min (90 atoms, 30 k-points, cell with vacuum) on 16 vCPUs, summing to 22 min.", "r²SCAN single point, 2 runs (spin-polarised): 14 s (60 atoms, 36 k-points, cell with vacuum) and 15 s (30 atoms, 420 k-points) on one H100 GPU.", "Together these used 11 vCPU-hours and 29 s of an H100.", "These runs were for 4 cuts of its faces together."]}}